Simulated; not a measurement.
{"formula": "SnSiSe4", "space_group": "P-42c", "property": "Seebeck coefficient against doping and temperature", "of": {"carriers": "holes"}, "method": {"name": "Boltzmann equation at a constant relaxation time, on HSE06's bands with spin–orbit coupling, as our own script fitted them to its levels and r²SCAN's", "program": "The DFT code and BoltzTraP2 26.3.1", "known_error": "In our tests on 16 doped crystals with gaps under 1 eV in r²SCAN, it missed 66 measured coefficients by 20 μV/K in the median, and nine in ten by under 70. Our checks add no k-points between the lines that a note describes, so a value can occasionally be off by several times what they show, above all where many bands cross near an edge, as in a supercell."}, "notes": ["Each mass is that of one parabolic band with as many holes and the same conductivity or Seebeck coefficient.", "The values without an axis are for grains of all orientations side by side.", "While one sign of carrier conducts, the coefficient depends on how the relaxation time changes with energy, and not on its length. The second set of values has scattering in proportion to the density of states, which in doped crystals missed measurements by more, nearly always falling short, and sometimes had the wrong sign.", "The highest power factor is sought among the dopings of 10¹⁷ to 10²¹ per cm³ that give the coefficient the carriers' own sign, and leave the Fermi level within 0.5 eV of the gap.", "Doping only moves the Fermi level in the static crystal's bands, which is crude at 10²¹ per cm³. Phonon drag and polarons are left out, and whether the crystal can be so doped or so heated isn't calculated."], "caution": "Some of these results are doubtful; see the notes after them.", "values": {"net_doping_per_cm3": [1e+18, 1e+19, 1e+20, 1e+21], "seebeck_coefficient_microvolt_per_K": {"300 K": [661, 463, 271, 110], "600 K": [744, 546, 348, 156], "900 K": [717, 578, 381, 183]}, "seebeck_coefficient_with_scattering_by_density_of_states_microvolt_per_K": {"300 K": [581, 383, 190, 57], "600 K": [685, 488, 293, 124], "900 K": [-358, 512, 348, 164]}, "seebeck_coefficient_by_axis_microvolt_per_K": {"a": {"300 K": [663, 466, 275, 119], "600 K": [751, 553, 356, 163], "900 K": [715, 584, 386, 187]}, "c": {"300 K": [658, 460, 266, 98], "600 K": [734, 536, 338, 146], "900 K": [720, 571, 373, 176]}}, "conductivity_over_relaxation_time_1e18_per_ohm_m_s": {"300 K": [0.013, 0.13, 1.3, 12], "600 K": [0.011, 0.11, 1.0, 9.4], "900 K": [0.009, 0.087, 0.86, 7.8]}, "conductivity_over_relaxation_time_by_axis_1e18_per_ohm_m_s": {"a": {"300 K": [0.011, 0.11, 1.1, 9.9], "600 K": [0.0091, 0.091, 0.9, 8.4], "900 K": [0.0081, 0.077, 0.77, 7.1]}, "c": {"300 K": [0.017, 0.17, 1.7, 15], "600 K": [0.013, 0.13, 1.3, 11], "900 K": [0.011, 0.11, 1.0, 9.3]}}, "undoped_seebeck_coefficient_microvolt_per_K": {"600 K": -866, "900 K": -606}, "undoped_seebeck_coefficient_with_scattering_by_density_of_states_microvolt_per_K": {"600 K": -969, "900 K": -632}, "undoped_seebeck_coefficient_by_axis_microvolt_per_K": {"a": {"600 K": -890, "900 K": -620}, "c": {"600 K": -821, "900 K": -579}}, "undoped_conductivity_over_relaxation_time_1e18_per_ohm_m_s": {"600 K": 6.8e-05, "900 K": 0.0064}, "undoped_conductivity_over_relaxation_time_by_axis_1e18_per_ohm_m_s": {"a": {"600 K": 6.7e-05, "900 K": 0.0064}, "c": {"600 K": 7e-05, "900 K": 0.0065}}, "undoped_carriers_of_each_sign_per_cm3": {"600 K": 490000000000000.0, "900 K": 5.2e+16}, "fermi_level_below_the_valence_band_top_eV": {"300 K": [-0.13, -0.07, -0.01, 0.08], "600 K": [-0.33, -0.21, -0.09, 0.05], "900 K": [-0.54, -0.36, -0.18, 0.01]}, "conductivity_mass_in_electron_masses": {"300 K": [2.2, 2.2, 2.2, 2.5], "600 K": [2.7, 2.7, 2.7, 3.0], "900 K": [3.3, 3.3, 3.3, 3.6]}, "seebeck_mass_in_electron_masses": {"300 K": [3.7, 3.7, 3.8, 4.0], "600 K": [3.5, 3.5, 3.5, 3.2], "900 K": [3.0, 3.0, 3.0, 2.8]}, "highest_power_factor_over_relaxation_time_1e10_W_per_m_K2_s": {"300 K": 15, "600 K": 23, "900 K": 26}, "doping_at_that_power_factor_per_cm3": {"300 K": 6e+20, "600 K": 7e+20, "900 K": 9e+20}, "seebeck_coefficient_at_that_power_factor_microvolt_per_K": {"300 K": 142, "600 K": 181, "900 K": 189}, "gap_of_these_bands_eV": 1.22}, "structure": {"cell": {"a": 5.861, "c": 9.689}, "sites": [["Sn", "2e", 0, 0, 0], ["Si", "2b", 0.5, 0, 0.25], ["Se", "8n", 0.2544, 0.2829, 0.6296]], "relaxed_in": "r²SCAN+rVV10", "starting_structure": "a calculated one from the Alexandria database"}, "ground_state": {"method": "r²SCAN+rVV10", "program": "dft", "energy_above_hull_meV_per_atom": 33, "magnetic_order": "none"}, "notes_on_the_results": {"notes": ["The bands are r²SCAN's, corrected by a fit to HSE06's own levels at 36 k-points. Near the edges the fit misses a point that is left out of it by about 4 meV, on average.", "The bands have a gap of 1.22 eV, against a gap of 0.71 eV in r²SCAN with spin–orbit coupling.", "Within 0.3 eV of their top, the valence bands have maxima at a point near k = (0.5, 0.4, 0) (one valley, in one spin–orbit branch), at M (one valley, in one spin–orbit branch, 0.01 eV lower), at Γ (one valley, 0.03 eV lower), at X (2 valleys, in one spin–orbit branch, 0.06 eV lower) and further off at other points. Here k is in the reciprocal axes of the conventional cell. Valleys with a barrier of under 15 meV between them count as one. Where the coupling parts the spins, a valley that is named for a point may lie beside it. Where two bands cross, the interpolation can make the crossing look like a valley.", "The sums count the calculated bands' states within 1.2 eV of the band edges, with BoltzTraP2's limit on the Fermi function's argument (fd._FD_XMAX) set to 60. For the second set, our script finds the mean squared velocity at each energy in bins of 0.005 meV, on up to eight randomly shifted k-meshes.", "BoltzTraP2 interpolated the bands from 477 k-points that symmetry leaves distinct, and misses further points near the edges by about 1 meV. The crystal's lattice planes lie up to 9.7 Å apart, so each k-point near a band edge was put on a line of 16 across the zone, at right angles to those planes. As a check, the sums were repeated with lines of half as many, and with a Fourier series that is smoother from one line to the next, each time with other random shifts. That changes the given tables of Seebeck coefficients and conductivities by 4% or less, with a coefficient's size taken as at least 86 μV/K and at most 500.", "The undoped crystal's own electrons and holes change the coefficient by 10 μV/K or more up to 10¹⁸ per cm³ at 900 K, and the second set's often at heavier doping and lower temperature too. Those values hang on the gap, and on giving electrons and holes the same relaxation time.", "The undoped values hang on the gap, and the coefficient above all on the assumption that electrons and holes have the same relaxation time. At 600 and 900 K they hold only for a perfect crystal, since a real one's defects can outnumber so few carriers. At 300 K so few carriers cross the gap that they aren't given.", "The remaining notes are on the crystal's structure and ground state.", "At its size, the gap in r²SCAN+rVV10 is typically 20 to 40% too narrow, by our tests, and can be under half the real one."]}, "run_times": {"this_property": ["r²SCAN single point, 2 runs (12 atoms): 15 s (36 k-points) and 28 s (128 k-points) on 4 vCPUs (AMD EPYC).", "r²SCAN single point with band energies (12 atoms, 64 k-points, bands at 63 k-points): 20 s on 16 vCPUs (AMD EPYC).", "r²SCAN single point with band energies (12 atoms, 64 k-points, bands at 11 k-points): 20 s on 4 vCPUs (AMD EPYC).", "r²SCAN+SOC single point with band energies, 5 runs (12 atoms, 75 k-points): from 22 s (bands at 6 k-points) to 72 s (bands at 59 k-points) on 16 vCPUs (Intel Xeon), summing to 4.0 min.", "Gaussian-process model of a hybrid's correction to the bands, 3 runs: 1 s each on 4 vCPUs (AMD EPYC), summing to 3 s.", "HSE06+SOC single point with band energies, 4 runs (12 atoms, 18 k-points, light settings): from 2.5 min (bands at 9 k-points) to 3.6 min (bands at 6 k-points) on 32 vCPUs (Intel Xeon), summing to 12 min.", "r²SCAN+SOC single point with band energies, 4 runs (12 atoms, 75 k-points): from 89 s (bands at 89 k-points) to 2.1 min (bands at 88 k-points) on 16 vCPUs (Intel Xeon), summing to 6.8 min.", "BoltzTraP2, band interpolation and Boltzmann transport, 3 runs (12 atoms, 18 bands): from 18 s to 18 s (both of those: 477 irreducible k-points) on 4 vCPUs (Intel Xeon), summing to 54 s.", "BoltzTraP2, band interpolation and search for valleys (12 atoms, 18 bands, 129 irreducible k-points): 3 s on 4 vCPUs (Intel Xeon).", "Together these used 9.3 vCPU-hours."]}}